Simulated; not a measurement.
{"formula": "Ba3SiS5", "space_group": "I4/mcm", "property": "lattice thermal conductivity", "of": {"temperature_K": 600}, "method": {"name": "the phonons' Boltzmann equation with three-phonon, four-phonon and isotope scattering, and wave-like tunnelling between branches, on forces from r²SCAN+rVV10", "program": "The DFT code, phono3py 4.13 and FourPhonon 1.3, with our own scripts for the force constants", "known_error": "In our tests near 300 K, some in PBEsol, crystals that were too anharmonic for this method or had imaginary modes came out at 0.3 to 4 times the measured value."}, "notes": ["The crystal is taken as perfectly ordered, and any mixing of its elements on one kind of site, as in a solid solution, would usually lower the conductivity, and greatly if their masses differ widely.", "An element's sites are numbered in the order in which the structure lists them.", "Wavevectors q are in the reciprocal axes of the conventional cell.", "The remaining notes are on the crystal's structure and ground state.", "The gap in r²SCAN+rVV10 is typically 20 to 30% too narrow, by our tests."], "caution": "Some of these results are doubtful; see the notes after them.", "structure": {"cell": {"a": 8.428, "c": 13.456}, "sites": [["Ba", "4a", 0, 0, 0.25], ["Ba", "8h", 0.1654, 0.6654, 0], ["Si", "4b", 0, 0.5, 0.25], ["S", "4c", 0, 0, 0], ["S", "16l", 0.1409, 0.6409, 0.3453]], "relaxed_in": "r²SCAN+rVV10", "starting_structure": "a calculated one from the Alexandria database"}, "values": {"conductivity_W_per_m_K": null}, "ground_state": {"method": "r²SCAN+rVV10", "program": "dft", "energy_above_hull_meV_per_atom": 21, "magnetic_order": "none"}, "notes_on_the_results": {"notes": ["The conductivity isn't settled, since at 600 K the calculated widths of its phonons are on average 9.0% of their frequencies, and we trust this perturbation theory only up to 8%. Without four-phonon scattering, whose calculated rates are unsure once they are so high, the mean width would be 5.8%. The fitted force constants give no imaginary phonon.", "The solution itself came to 0.57 W/(m K), as a mean over directions. That and the figures below may be far off, and count as no values. In our tests, crystals that were too anharmonic mostly came out at 0.4 to 0.9 times their measured conductivities, but CuI at 4 times. The force constants were fitted to the forces in 66 randomly displaced supercells, with Born charges found by perturbation theory with r²SCAN.", "By direction, the solution came to 0.55 W/(m K) in the plane of a and b, and 0.62 along c.", "The heat capacity is 1.52 MJ/(m³ K). In displacements as large as classical thermal motion's, the cubic forces are 26% of the harmonic ones. The strongest bonds set that figure, which says little of a loosely held atom. Over all the modes, most of which carry little heat, the phonons' widths are on average 9.0% of their frequencies, and would be 5.8% without four-phonon scattering. Four-phonon collisions make 23% of the scattering of those that carry the heat.", "Half of the heat is carried by phonons below 38 cm⁻¹, and nine tenths below 172, in a spectrum that reaches 576 and whose widest gap runs from 272 to 425. Half is carried by free paths of over 4.9 nm, in modes that hold 0.79% of the heat capacity. Half is carried by phonons that are faster than 2.2 km/s, and half by those that live longer than 2.0 ps. These medians follow whichever modes still carry the heat, so more scattering can raise them.", "By frequency, in steps of 25 cm⁻¹ from zero, the shares of the heat are 29, 35, 9, 8, 4, 4, 2, 1 and 4%, with 5% above 225. By branch, counted from the lowest at each wavevector, the first 6 carry 26, 19, 21, 1, 1 and 1%, and the other 48 together 31%.", "These are the 8 modes with the largest shares of the heat on this mesh of 490 wavevectors, each with its number of equivalent wavevectors, its frequency, speed and lifetime, and their joint share: branch 3 at q = (0, 0, 1/5), ×2, 21 cm⁻¹, 4.2 km/s, 18 ps, 5.3%; branch 3 at q = (1/7, 0, 0), ×4, 23 cm⁻¹, 4.0 km/s, 6.8 ps, 4.2%; branch 1 at q = (1/7, 0, 0), ×4, 15 cm⁻¹, 2.5 km/s, 16 ps, 4.1%; branch 3 at q = (1/7, 0, 1/5), ×8, 34 cm⁻¹, 4.3 km/s, 3.0 ps, 3.5%; branch 2 at q = (1/7, 0, 1/5), ×8, 21 cm⁻¹, 2.7 km/s, 6.1 ps, 2.8%; branch 3 at q = (1/7, 1/7, 0), ×4, 33 cm⁻¹, 4.0 km/s, 4.9 ps, 2.6%; branch 1 at q = (1/7, 0, 1/5), ×8, 16 cm⁻¹, 2.0 km/s, 9.6 ps, 2.6%; branch 2 at q = (1/7, 0, 0), ×4, 17 cm⁻¹, 2.9 km/s, 6.4 ps, 2.1%. The modes nearest Γ also stand for the longer waves that the mesh misses, so their shares, and those of the lowest frequencies, depend on the mesh. The four-phonon rates are sampled at random, so the lifetime and share of a mode that is scattered mostly that way can be far off.", "It would be 23% higher without four-phonon scattering, the same with one isotope of each element, and the same by relaxation times. Tunnelling between modes gives 40% of it, or 0.23 W/(m K), which is left out of the shares of the heat above. Our own correction for the longest sound waves, which phono3py's mesh samples poorly, gives 8% of the conductivity. In grains of 100 nm, whose walls scatter every phonon, it is 0.53 W/(m K), or 93% as much. That includes 0.23 W/(m K) of tunnelling, which was calculated again with the walls' scattering added to the modes' widths. Of the heat in those grains, tunnelling aside, half is carried below 42 cm⁻¹ and nine tenths below 198, and the lowest three branches carry 61%. With tunnelling, the conductivity within such a grain is 0.52 W/(m K) along a, 0.52 along b and 0.57 along c. Tunnelling isn't calculated again for the mean values without four-phonon scattering and with one isotope of each element, but is held at 0.23 W/(m K).", "By the fitted force constants, the lowest optical mode at Γ is 48 cm⁻¹, with 82% of its kinetic energy on Ba (43% on Ba2 and 39% on Ba1) and 15% on S (15% on S2); and the lowest mode of the waves that double the cell, at q = (1/2, 1/2, 0), is 42 cm⁻¹, with 51% of its kinetic energy on Ba (51% on Ba2) and 42% on S (33% on S2). A mode can be low because its atoms are heavy, so these shares needn't show which atom is held most loosely.", "At 600 K its phonons are strongly damped. Heat then also shifts their frequencies, which is left out, and can change the value by a third or more.", "A separate calculation of its harmonic spectrum, by frozen waves, found no imaginary mode at its own wavevectors.", "The remaining notes are on the crystal's structure and ground state.", "The crystal lies 21 meV per atom above another structure of this formula, a measured one (COD 2107161) in space group Pnma."]}, "run_times": {"this_property": ["Drawing of randomly displaced supercells: 2 s on 4 vCPUs (AMD EPYC).", "r²SCAN+rVV10 single point, 70 runs: from 7 s (54 atoms, 4 k-points) to 51 s (90 atoms, 12 k-points) on 16 vCPUs (AMD EPYC), summing to 20 min.", "r²SCAN DFPT permittivity and Born charges with their ground state (18 atoms, 32 k-points, further k-points of its own for the field's response): 21 s on 16 vCPUs (AMD EPYC).", "phono3py and FourPhonon, phonon Boltzmann transport with three-phonon scattering and randomly sampled four-phonon processes, after a fit of force constants to given forces (18 atoms, 490 three-phonon q-points): 3.8 min on 16 vCPUs (AMD EPYC).", "Together these used 6.6 vCPU-hours."]}}